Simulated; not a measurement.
{"formula": "LaCo4Sn12", "space_group": "Im-3", "property": "magnetic ground state among collinear orders", "method": {"name": "r²SCAN", "program": "dft", "known_error": "On metals of V to Ni other than oxides and halides in our tests, it told rightly whether a magnet has a net moment or is an antiferromagnet in 82 of 96, made strong magnets' net moments 14% too large on average, and gave moments to 13 of 22 that have no magnetic order. Its competing phases and elements may have used any of our builds. Put on one zero, their energies agreed within 0.13 meV per atom in nine of ten, but about one magnetic run in fifty ended in another state."}, "notes": ["The moments are spins alone, and a site's is that within a sphere whose radius is about 0.4 of its atom's shortest bond.", "The values with spin–orbit coupling rest on a further run, with no atom moved and the spins started along c. All the others leave it out.", "r²SCAN puts the magnetic metals Cr, Fe and Co too low in energy beside many of their compounds, so one that has been made can seem unstable, most of all where that element is among its competing phases. r²SCAN puts grey tin, the reference for Sn, about 0.1 eV per atom too far below white tin, the metal (against the real difference in Mehl et al., arXiv:2010.07168). So a metal's formation energy can be about 0.1 eV too high for each Sn atom, as our fit to measured intermetallics also finds, with a wide scatter. That changes its energy above the hull only where elemental Sn is a competing phase.", "Plain r²SCAN's moments in the antiferromagnetic metals that we tested were about right where the measured ones are large, but 1 to 2 μB too high where those are about 2 μB or less. Plain r²SCAN also gives moments, small or large, to many metals that have no magnetic order."], "caution": "Some of these results are doubtful; see the notes after them.", "structure": {"cell": {"a": 9.194}, "sites": [["La", "2a", 0, 0, 0], ["Co", "8c", 0.25, 0.25, 0.25], ["Sn", "24g", 0, 0.1717, 0.3341]], "relaxed_in": "r²SCAN", "starting_structure": "a calculated one from the Alexandria database"}, "values": {"magnetic_order": "antiferromagnetic", "kind_of_order_is_decided_in_this_method": false, "net_moment_μB_per_formula_unit": 0.0, "site_moments_μB": {"Co": [0.72, -0.72]}, "with_spin_orbit": {"sizes_of_spin_moments_μB": {"Co": 0.72}}, "without_it_on_the_same_k_points": {"sizes_of_spin_moments_μB": {"Co": 0.73}}, "list_of_orders": [{"order": "the ground state's order (spins opposed in 1/3 of the Co–Co pairs at 4.60 Å and 2/3 at 6.50 Å)", "energy_meV_per_magnetic_atom": -4.4}, {"order": "parallel spins", "energy_meV_per_magnetic_atom": 0}, {"order": "spins opposed in half of the Co–Co pairs at 4.60 Å and half at 6.50 Å", "energy_meV_per_magnetic_atom": 13.6}, {"order": "spins opposed in all of the Co–Co pairs at 4.60 Å and half at 6.50 Å (0.8 μB on only half of the Co)", "energy_meV_per_magnetic_atom": 15.3}]}, "ground_state": {"method": "r²SCAN", "program": "dft", "energy_above_hull_meV_per_atom": 110}, "notes_on_the_results": {"notes": ["By their coarse meshes of k-points, the list's energies can be several meV off.", "The magnetic order is undecided, since the lowest states are too close to rank with confidence. One of them has a net moment of 2.8 μB per formula unit, and the values are for another. Spins are opposed in 1/3 of the Co–Co pairs at 4.60 Å and in 2/3 at 6.50 Å. The spins form alternating (100) layers, 4.6 Å apart.", "This is the lowest state found from eight collinear starts. The list's distances and energies, per Co, are from rougher runs with fewer k-points, on the structure relaxed from parallel spins. With the full k-points, and relaxed only where that promised a gain, this state lies 1.6 meV per Co below parallel spins. Relaxing this order promised next to no gain, so its structure is the one to which the parallel start relaxed. The list leaves out further states, from +17.8 up."]}}